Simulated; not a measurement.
{"material": "amorphous Si₃₀Ge₂₉Se₂₂S₁₉", "nominal_atomic_percent": {"Ge": 29.0, "S": 19.0, "Se": 22.0, "Si": 30.0}, "how_its_cells_were_made": "A learned potential (a NEP) cooled 6 melts of about 100 atoms (starting temperature 1200 K) at 0.7 K/ps, under 0.3 GPa, and another, PET-MAD, annealed them. VASP, in r²SCAN+rVV10 without spin, then relaxed each glass's atoms and volume at 0 K. The melts were cooled under a load, which was chosen to bring six trial glasses near their measured densities. So fast a quench leaves more disorder than a real glass has, and the composition may really crystallise or unmix.", "cell": "Number 2 of 6. One cell's values scatter about the glass's.", "atoms_in_the_cell": {"Ge": 29, "S": 19, "Se": 22, "Si": 30}, "structure": {"method": "A learned potential's quench, last relaxed in r²SCAN+rVV10 by our DFT code.", "cubic_cell_side_angstrom": 13.576, "positions_angstrom": {"Ge": [[12.83, 2.01, 9.0], [10.45, 12.22, 8.39], [12.57, 11.16, 9.01], [13.53, 13.38, 9.82], [12.29, 12.97, 11.86], [9.97, 0.88, 4.11], [3.55, 3.89, 13.56], [11.99, 11.94, 5.5], [9.97, 12.93, 10.72], [8.86, 1.58, 10.83], [9.21, 11.23, 12.31], [0.54, 8.11, 9.93], [2.83, 8.7, 11.0], [5.96, 5.22, 10.09], [11.98, 1.13, 13.54], [5.43, 9.49, 13.42], [10.19, 11.36, 1.03], [10.15, 9.26, 11.27], [0.44, 8.57, 1.82], [13.27, 10.91, 13.02], [10.52, 2.68, 12.26], [11.1, 13.49, 1.95], [12.68, 12.03, 3.06], [11.07, 0.98, 7.57], [12.24, 4.07, 10.8], [10.14, 5.06, 9.86], [12.53, 9.71, 10.99], [3.2, 9.83, 4.18], [11.95, 9.86, 2.17]], "S": [[5.3, 3.83, 1.89], [3.23, 2.1, 4.28], [1.65, 12.94, 6.13], [4.22, 12.77, 1.0], [2.17, 13.45, 9.73], [3.59, 10.97, 7.92], [5.44, 9.58, 3.68], [3.89, 7.0, 1.89], [11.99, 0.75, 5.47], [4.91, 12.57, 4.81], [1.32, 5.33, 3.51], [5.43, 0.06, 11.29], [6.06, 8.89, 7.11], [2.37, 1.96, 0.29], [0.98, 2.39, 7.52], [3.32, 2.98, 10.49], [6.75, 3.76, 8.56], [6.12, 10.51, 10.31], [6.96, 1.23, 0.38]], "Se": [[6.62, 1.96, 4.73], [2.39, 7.96, 5.38], [6.99, 12.44, 7.68], [11.35, 5.05, 4.53], [5.07, 5.32, 4.95], [12.14, 5.62, 1.11], [0.02, 9.26, 7.63], [3.97, 6.16, 9.09], [1.38, 12.54, 2.62], [4.41, 1.33, 7.64], [1.77, 7.73, 13.0], [10.68, 8.77, 3.96], [0.13, 5.56, 7.35], [8.02, 10.94, 2.01], [8.84, 4.22, 13.31], [8.83, 6.98, 6.43], [7.3, 6.91, 2.2], [10.24, 7.59, 12.98], [9.31, 2.48, 6.98], [13.31, 2.4, 2.8], [9.48, 11.92, 4.79], [2.2, 11.02, 12.02]], "Si": [[10.23, 6.89, 8.32], [4.95, 3.28, 3.98], [5.08, 3.54, 11.65], [6.67, 1.74, 11.87], [3.51, 10.84, 0.39], [5.91, 13.06, 13.3], [0.74, 7.37, 3.91], [8.18, 8.99, 7.36], [9.06, 5.98, 11.86], [12.27, 7.35, 7.18], [5.4, 5.81, 2.77], [3.32, 11.6, 5.85], [2.01, 10.38, 2.17], [5.55, 8.38, 1.92], [5.41, 8.64, 11.18], [8.78, 3.23, 9.08], [2.22, 0.69, 7.78], [4.68, 0.99, 5.42], [12.11, 7.23, 4.83], [8.82, 11.28, 6.94], [7.27, 7.09, 10.77], [12.97, 4.62, 2.98], [0.33, 5.59, 9.63], [2.5, 4.98, 10.38], [5.66, 10.65, 8.22], [8.85, 8.35, 9.5], [7.15, 11.12, 13.48], [1.92, 5.49, 12.65], [0.3, 2.52, 0.56], [13.4, 4.57, 13.06]]}}, "density": {"method": "The volume that VASP's r²SCAN+rVV10 gave after the learned potential's quench.", "known_error": "It was about 4% under the measured density in 32 chalcogenide glasses and films.", "g_per_cm3": 3.51}, "thermal_conductivity": {"method": "Calculated by the harmonic theory of Allen and Feldman, in r²SCAN+rVV10 without spin, by our plane-wave PAW DFT code. That relaxed the cell's atoms again at its volume, to 0.003 eV/Å, and found its force constants by perturbation theory, at 300 eV and Γ. They were interpolated to 4×4×4 wavevectors. The long-ranged forces of the Born charges are left out in this cell, where the filled and empty levels at that k-point, which may be a defect's, lie within 0.5 eV, and the levels there are smeared by 0.05 eV. A mode's diffusivity sums its couplings to the others by the heat flux, and we gave that sum's delta function a Gaussian's standard deviation of 0.63 meV, which is four spacings of the lower half of the modes. The modes have Bose–Einstein statistics, and the structure is frozen at every temperature. Anharmonicity, the long free paths of sound waves, any electrons' heat and a film's interfaces are left out.", "known_error": "It usually reads low, and it failed its check on changes. For about 35 chalcogenide glasses and films at room temperature, it gave a median of about 0.75 of the measured value, and 0.6 to 1.15 for eight in ten. Most bulk selenides read about 0.7, as did Ge₂Sb₂Te₅, the best-measured film, while one laboratory's films and two Te-rich glasses mostly read high. It followed the changes among bulk Ge–Ga–Se glasses, but among like tellurides it did worse than assuming none. Other temperatures are unchecked, and many such glasses soften or crystallise below 600 K.", "at_300_k_w_per_m_k": 0.25, "along_x_y_and_z_at_300_k_w_per_m_k": [0.241, 0.271, 0.238], "by_temperature_w_per_m_k": {"100 K": 0.205, "150 K": 0.229, "200 K": 0.24, "250 K": 0.246, "300 K": 0.25, "400 K": 0.254, "500 K": 0.256, "600 K": 0.257}}, "run_times": ["r²SCAN+rVV10 relaxation, perturbation theory and Allen–Feldman sums in our DFT code (100 atoms): 414 s on 16 vCPUs (AMD EPYC)."]}